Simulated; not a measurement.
{"formula": "Na2MgMnCl6", "space_group": "R3", "property": "effective masses", "method": {"name": "r²SCAN+U without spin–orbit coupling or phonons, as the bare bands' conductivity masses, averaged over each edge's carriers at 300 K", "program": "The DFT code and BoltzTraP2 26.3.1"}, "notes": ["A carrier's mass is the harmonic mean over directions.", "The distance to the next band is the least at one k-point, among the states within 0.1 eV of the edge.", "The moments are held in their order, which a real crystal may have lost at 300 K. Another order, even of nearly the same energy, can halve or double a heavy mass.", "Values are capped at 50 mₑ. A heavier mass is only rough, and the interpolation's noise can make it far too light.", "These masses can depend strongly on the U, and with the same U two codes differed by a quarter in one of our tests. Real carriers in such a crystal may hop as small polarons, which are left out.", "The remaining notes are on the crystal's structure and ground state.", "In our tests on five chlorides and bromides, the gap in r²SCAN with a U was up to 1.5 eV too narrow.", "r²SCAN+U can choose the wrong magnetic order, or give one to a crystal that really has none."], "caution": "Some of these results are doubtful; see the notes after them.", "structure": {"cell": {"a": 6.693, "c": 17.497}, "sites": [["Na", "3a", 0, 0, 0], ["Na", "3a", 0, 0, 0.499], ["Mg", "3a", 0, 0, 0.7045], ["Mn", "3a", 0, 0, 0.2051], ["Cl", "9b", 0.0547, 0.7159, 0.7803], ["Cl", "9b", 0.0571, 0.3445, 0.2814]], "relaxed_in": "r²SCAN+U (U = 1.7 eV on Mn)", "starting_structure": "a calculated one from the Alexandria database"}, "values": {"electron_mass_mₑ": 15, "electron_masses_by_direction_mₑ": {"in the ab plane": 10, "along c": "over 50"}, "electron_density_of_states_mass_mₑ": 14, "effective_density_of_conduction_states_at_300_K_per_cm3": 1.3e+21, "distance_to_the_next_conduction_band_of_its_spin_eV": 0.01, "hole_mass_mₑ": 38, "hole_masses_by_direction_mₑ": {"in the ab plane": 31, "along c": "over 50"}, "hole_density_of_states_mass_mₑ": 20, "effective_density_of_valence_states_at_300_K_per_cm3": 2.2e+21, "distance_to_the_next_valence_band_of_its_spin_eV": 0.0}, "ground_state": {"method": "r²SCAN+U", "program": "dft", "energy_above_hull_meV_per_atom": 27, "magnetic_order": "antiferromagnetic"}, "notes_on_the_results": {"notes": ["Electrons: 10.3 mₑ in the ab plane and 83 along c, with a harmonic mean of 14.6. Their density-of-states mass, with all bands and valleys, is 13.7 mₑ. At the edge's own wavevector, the next band of its spin lies 0.12 eV higher. Among the states within 0.1 eV of the edge, that vertical distance falls to about 0.01 eV.", "Holes: 30.7 mₑ in the ab plane and 76 along c, with a harmonic mean of 38.3. Their density-of-states mass, with all bands and valleys, is 19.8 mₑ. At the edge's own wavevector, the next band of its spin lies 0.01 eV lower. Among the states within 0.1 eV of the edge, that vertical distance falls to zero.", "HSE06 puts a band edge in another valley, so the masses may differ from these.", "The magnetic cell is twice as large as the crystal's primitive cell. That folds the bands, so the next band can be the same one, brought from another wavevector."], "on_the_method": {"known_error": "We have no test on magnets or on bands as narrow as its electrons' and holes', whose masses depend strongly on the functional and the U, and whose real carriers often hop as small polarons."}}, "run_times": {"this_property": ["r²SCAN+U single point with band energies, 6 runs (20 atoms, 108 k-points, spin-polarised): from 19 s (bands at 1 k-point) to 4.3 min (bands at 320 k-points) on 16 vCPUs (Intel Xeon), summing to 11 min.", "BoltzTraP2, band interpolation and Boltzmann transport (20 atoms, 12 bands, 164 irreducible k-points): 6 s on 4 vCPUs (Intel Xeon).", "Together these used 3.0 vCPU-hours."]}}